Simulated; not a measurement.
{"formula": "LiAm2O3", "space_group": "Immm", "property": "electric field gradients and quadrupole couplings", "method": {"name": "r²SCAN", "program": "dft", "known_error": "In our tests on 74 crystals, none a known magnet or with a U, 83 quadrupole couplings lay typically 10% from the measured ones, but small ones can be far off, and in four salts with nearly degenerate d orbitals Fe's Mössbauer splittings were mostly 1.6 to 3 times too large."}, "notes": ["The gradients are for atoms at rest. Vzz is the tensor's principal value of largest size. A coupling is the size of eQVzz/h, for the isotope's tabulated quadrupole moment Q (Stone, IAEA, INDC(NDS)-0833, 2021). A site's number counts its element's sites in the structure's order.", "Spin–orbit coupling is left out, which can move the gradients at and beside Am. In our tests it moved some heavy elements' by next to nothing, and Bi's in Bi₂Se₃ by over half.", "The gradients are those of the magnetic state, whose order, uneven filling of the orbitals or slight distortion can give a site a gradient or an asymmetry that the structure's symmetry forbids. Where it makes a site's atoms differ, the largest is given. An NQR line leaves out the hyperfine field of that order, which would split it.", "The remaining notes are on the crystal's structure and ground state.", "Nearly all the compounds of Am from which the hull is built are copies of like elements' compounds, so a missing competing phase is likelier than usual.", "A partly filled 5f shell has several states in r²SCAN, and a calculation can end in one that is up to 0.1 eV per atom above the lowest, with another gap and another ranking of the magnetic orders. In our tests, r²SCAN's volumes for metals with moments on americium ran from 4 to 15% too large. In our tests against measurement, r²SCAN bound trivalent americium too weakly, by about 0.8 eV for each Am atom, and tetravalent by 0.4. So it can make americium divalent where it really isn't.", "The ground state's moments on americium are the spins alone, without the orbital moments that spin–orbit coupling brings. In trivalent americium, the usual kind, the orbital moment cancels the spin, so americium may really have no moment.", "DFT can miss strong correlation in the 5f bands of americium, so the real states at the Fermi level may be quite different.", "Without a U, r²SCAN can turn an insulating oxide or halide with moments into a metal.", "r²SCAN can give a metal moments that are too large, or that the real one lacks, and can choose the wrong order."], "caution": "Some of these results are doubtful; see the notes after them.", "values": {"sites": {"Li": {"Vzz_1e21_V_per_m2": -0.45, "asymmetry": 0.98, "isotope": "7Li", "quadrupole_coupling_size_MHz": 0.434, "highest_NQR_line_MHz": 0.249}, "Am": {"Vzz_1e21_V_per_m2": null}, "O1": {"Vzz_1e21_V_per_m2": 2.58, "asymmetry": 0.87, "isotope": "17O", "quadrupole_coupling_size_MHz": 1.6, "highest_NQR_line_MHz": 0.431}, "O2": {"Vzz_1e21_V_per_m2": -1.72, "asymmetry": 0.72, "isotope": "17O", "quadrupole_coupling_size_MHz": 1.07, "highest_NQR_line_MHz": 0.296}}}, "structure": {"cell": {"a": 3.337, "b": 3.736, "c": 12.889}, "sites": [["Li", "2a", 0, 0, 0], ["Am", "4i", 0, 0, 0.356], ["O", "2d", 0.5, 0, 0.5], ["O", "4i", 0, 0, 0.1689]], "relaxed_in": "r²SCAN", "starting_structure": "a guess, made by putting other elements into another crystal's structure, with its cell estimated from like compounds, by learned potentials and a fit to DFT's volumes"}, "ground_state": {"method": "r²SCAN", "program": "dft", "energy_above_hull_meV_per_atom": 4, "magnetic_order": "ferromagnetic", "kind_of_order_is_decided_in_this_method": false}, "notes_on_the_results": {"notes": ["In 10²¹ V/m², Vzz comes out as +13.2 (asymmetry 0.52) at Am. That isn't given as a value, since the f shell may be partly filled, and this calculation can't be relied on for which of its orbitals are filled.", "At O1 and O2, a coarser mesh of k-points may change the gradient by up to a quarter, or by 0.04 × 10²¹ V/m² where it is small.", "Where the asymmetry is near 1, Vzz's sign and axis say little.", "The remaining notes are on the crystal's structure and ground state.", "The magnetic order is undecided, since the lowest states are too close to rank with confidence.", "Spin–orbit coupling takes the ground state's density of states at the Fermi level from 0.67 to 0.84 per eV per atom. So large a change may come from a sharp peak, and is then unreliable."]}, "run_times": {"this_property": ["r²SCAN single point with electric field gradients, 2 runs (6 atoms, spin-polarised): 49 s (5,760 k-points) and 64 s (2,688 k-points) on 16 vCPUs."]}}